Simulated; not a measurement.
{"formula": "Ag5Se2F2", "space_group": "C2/m", "property": "electric field gradients and quadrupole couplings", "method": {"name": "r²SCAN", "program": "dft", "known_error": "In our tests on 74 crystals, 83 quadrupole couplings of various elements lay typically 10% from the measured ones, and within 25% four times in five, though small ones can be far off."}, "notes": ["The gradients are for atoms at rest. Vzz is the tensor's principal value of largest size. A site's number counts its element's sites in the structure's order."], "caution": "Some of these results are doubtful; see the notes after them.", "values": {"sites": {"Ag1": {"Vzz_1e21_V_per_m2": -14.1, "asymmetry": 0.3, "Vzz_axis": "towards a neighbouring Se"}, "Ag2": {"Vzz_1e21_V_per_m2": -7.5, "asymmetry": 0.75, "Vzz_axis": "at 13° to its shortest bond (to F)"}, "Ag3": {"Vzz_1e21_V_per_m2": 4.92, "asymmetry": 0.12, "Vzz_axis": "at 59° to its shortest bond (to F)"}, "Se": {"Vzz_1e21_V_per_m2": 9.98, "asymmetry": 0.21}, "F": {"Vzz_1e21_V_per_m2": 6.69, "asymmetry": 0.01}}}, "structure": {"cell": {"a": 9.51, "b": 5.331, "c": 7.561, "beta": 116.2}, "sites": [["Ag", "2a", 0, 0, 0], ["Ag", "4i", 0.117, 0, 0.421], ["Ag", "4i", 0.3498, 0, 0.2244], ["Se", "4i", 0.1722, 0, 0.8199], ["F", "4i", 0.3757, 0, 0.559]], "relaxed_in": "r²SCAN", "starting_structure": "a calculated one from the Alexandria database"}, "ground_state": {"method": "r²SCAN", "program": "dft", "energy_above_hull_meV_per_atom": 9, "magnetic_order": "none"}, "notes_on_the_results": {"notes": ["By Löwdin's projections, Ag1's d orbitals hold 9.85 electrons, and dxy + dx²−y² − (dxz + dyz)/2 − dz² is +0.10, with z along the axis of Vzz; Ag2's d orbitals hold 9.84 electrons, and dxy + dx²−y² − (dxz + dyz)/2 − dz² is +0.10, with z along the axis of Vzz; Ag3's d orbitals hold 9.83 electrons, and dxy + dx²−y² − (dxz + dyz)/2 − dz² is −0.07, with z along the axis of Vzz. These counts move charge from anions to cations, so they compare only between sites with like neighbours, and to about 0.03 electron. A positive imbalance makes Vzz more positive, but uneven p orbitals, which aren't counted, often outweigh it.", "At Se and F, a coarser mesh of k-points may change the gradient by up to a quarter, or by 0.04 × 10²¹ V/m² where it is small."]}, "run_times": {"this_property": ["r²SCAN single point with electric field gradients, 2 runs (9 atoms): 18 s (1,152 k-points) and 28 s (2,304 k-points) on 16 vCPUs (AMD EPYC).", "r²SCAN single point (9 atoms, 540 k-points): 17 s on 16 vCPUs (AMD EPYC).", "Together these used 17 vCPU-minutes."]}}